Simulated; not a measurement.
{"formula": "Hg2ZnO3", "space_group": "Cmc2_1", "property": "Seebeck coefficient against doping and temperature", "of": {"carriers": "electrons"}, "method": {"name": "Boltzmann equation at a constant relaxation time, on HSE06's bands with spin–orbit coupling, as our own script fitted them to its levels and r²SCAN's", "program": "The DFT code and BoltzTraP2 26.3.1", "known_error": "In our tests on five undoped semimetals at 300 K, it had the wrong sign in two, and missed the measured coefficients by 8 to 79 μV/K, while it gave another, Fe₂VAl, a false gap of about 1 eV. In later tests with the DFT code on ScAs and WSi₂, whose bands overlap by over 1 eV, it had the right signs, and missed their small coefficients by up to 7 μV/K. In our tests on 16 doped crystals with gaps under 1 eV in r²SCAN, it missed 66 measured coefficients by 20 μV/K in the median, and nine in ten by under 70."}, "notes": ["BoltzTraP2 interpolated the bands from 205 k-points that symmetry leaves distinct, and misses further points near the edges by about 1 meV.", "The undoped values hang on the gap, and the coefficient above all on the assumption that electrons and holes have the same relaxation time.", "Each mass is that of one parabolic band with as many electrons and the same conductivity or Seebeck coefficient. Those are of the electrons alone, and count the undoped crystal's own among them.", "The values without an axis are for grains of all orientations side by side.", "While one sign of carrier conducts, the coefficient depends on how the relaxation time changes with energy, and not on its length. The second set of values has scattering in proportion to the density of states, which in doped crystals missed measurements by more, nearly always falling short, and sometimes had the wrong sign.", "Doping only moves the Fermi level in the static crystal's bands, which is crude at 10²¹ per cm³. Phonon drag and polarons are left out, and whether the crystal can be so doped or so heated isn't calculated."], "caution": "Some of these results are doubtful; see the notes after them.", "values": {"net_doping_per_cm3": [1e+18, 1e+19, 1e+20, 1e+21], "seebeck_coefficient_microvolt_per_K": {"300 K": [-136, -89, -18, null], "600 K": [-98, -107, -40, null], "900 K": [-81, -88, -63, null]}, "seebeck_coefficient_with_scattering_by_density_of_states_microvolt_per_K": {"300 K": [-166, -65, 8, null], "600 K": [-121, -89, 9, null], "900 K": [-89, -76, 1, null]}, "seebeck_coefficient_by_axis_microvolt_per_K": {"a": {"300 K": [-136, -86, -18, null], "600 K": [-87, -99, -39, null], "900 K": [-67, -76, -59, null]}, "b": {"300 K": [-135, -91, -17, null], "600 K": [-102, -109, -37, null], "900 K": [-81, -88, -60, null]}, "c": {"300 K": [-134, -90, -21, null], "600 K": [-116, -120, -47, null], "900 K": [-109, -113, -74, null]}}, "conductivity_over_relaxation_time_1e18_per_ohm_m_s": {"300 K": [0.43, 2.0, 12, null], "600 K": [1.8, 2.6, 12, null], "900 K": [3.7, 4.2, 12, null]}, "conductivity_over_relaxation_time_by_axis_1e18_per_ohm_m_s": {"a": {"300 K": [0.56, 2.6, 13, null], "600 K": [2.3, 3.3, 13, null], "900 K": [4.6, 5.1, 13, null]}, "b": {"300 K": [0.49, 2.3, 14, null], "600 K": [2.1, 3.1, 13, null], "900 K": [4.4, 4.9, 13, null]}, "c": {"300 K": [0.25, 1.1, 8.9, null], "600 K": [1.0, 1.5, 8.8, null], "900 K": [2.3, 2.6, 8.6, null]}}, "undoped_seebeck_coefficient_microvolt_per_K": {"300 K": -106, "600 K": -95, "900 K": -79}, "undoped_seebeck_coefficient_with_scattering_by_density_of_states_microvolt_per_K": {"300 K": -186, "600 K": -124, "900 K": -90}, "undoped_seebeck_coefficient_by_axis_microvolt_per_K": {"a": {"300 K": -108, "600 K": -83, "900 K": -65}, "b": {"300 K": -104, "600 K": -98, "900 K": -79}, "c": {"300 K": -108, "600 K": -113, "900 K": -108}}, "undoped_conductivity_over_relaxation_time_1e18_per_ohm_m_s": {"300 K": 0.35, "600 K": 1.8, "900 K": 3.7}, "undoped_conductivity_over_relaxation_time_by_axis_1e18_per_ohm_m_s": {"a": {"300 K": 0.45, "600 K": 2.3, "900 K": 4.5}, "b": {"300 K": 0.4, "600 K": 2.1, "900 K": 4.3}, "c": {"300 K": 0.2, "600 K": 1.0, "900 K": 2.2}}, "undoped_carriers_of_each_sign_per_cm3": {"300 K": 1.5e+18, "600 K": 8.1e+18, "900 K": 1.9e+19}, "fermi_level_above_the_conduction_band_bottom_eV": {"300 K": [0.01, 0.1, 0.45, null], "600 K": [0.07, 0.11, 0.44, null], "900 K": [0.13, 0.16, 0.43, null]}, "conductivity_mass_in_electron_masses": {"300 K": [0.15, 0.14, 0.24, null], "600 K": [0.15, 0.15, 0.24, null], "900 K": [0.16, 0.17, 0.24, null]}, "seebeck_mass_in_electron_masses": {"300 K": [0.16, 0.15, 0.13, null], "600 K": [0.14, 0.14, 0.14, null], "900 K": [0.13, 0.13, 0.16, null]}, "highest_power_factor_over_relaxation_time_1e10_W_per_m_K2_s": {"300 K": 1.7, "600 K": 3.3, "900 K": 5.0}, "doping_at_that_power_factor_per_cm3": {"300 K": 7e+18, "600 K": 2e+19, "900 K": 1e+20}, "seebeck_coefficient_at_that_power_factor_microvolt_per_K": {"300 K": -112, "600 K": -97, "900 K": -59}, "with_a_coefficient_of_at_least_100_microvolt_per_K": {"highest_power_factor_over_relaxation_time_1e10_W_per_m_K2_s": {"600 K": 3.3}, "doping_at_that_power_factor_per_cm3": {"600 K": 2e+19}, "seebeck_coefficient_at_that_power_factor_microvolt_per_K": {"600 K": -100}}, "gap_of_these_bands_eV": 0.08}, "structure": {"cell": {"a": 10.633, "b": 6.261, "c": 5.542}, "sites": [["Hg", "8b", 0.161, 0.1674, 0], ["Zn", "4a", 0, 0.3431, 0.484], ["O", "4a", 0, 0.3736, 0.1298], ["O", "8b", 0.1503, 0.1827, 0.5757]], "relaxed_in": "r²SCAN", "starting_structure": "a calculated one from the Alexandria database"}, "ground_state": {"method": "r²SCAN", "program": "dft", "energy_above_hull_meV_per_atom": 115, "magnetic_order": "none"}, "notes_on_the_results": {"notes": ["The bands are r²SCAN's, corrected by a fit to HSE06's own levels at 62 k-points. Near the edges the fit misses a point that is left out of it by about 25 meV, on average.", "The bands have a gap of 0.08 eV, against a gap of 0.03 eV in r²SCAN with spin–orbit coupling. A narrow gap or an overlap can change much with the method, and these results with it. HSE06 was made self-consistent on a thin k-mesh, which can widen a narrow gap by about 0.05 eV.", "Within 0.3 eV of their bottom, the conduction bands have minima at Γ (one valley). Near the valence band's top the fit misses one of HSE06's own levels by 99 meV. Near the conduction band's bottom the fit misses one of HSE06's own levels by 37 meV, so a valley there may be only the fit's, and the electrons' masses and coefficients may be well off.", "If the real crystal has a gap, even HSE06 may leave it too narrow or closed, since the structure was relaxed without one, which can move the bonds that set it.", "The undoped crystal's own electrons and holes change the coefficient by 10 μV/K or more up to 10¹⁸ per cm³ at 300 K, up to 10¹⁹ at 600 K and up to 10¹⁹ at 900 K, and the second set's often at heavier doping and lower temperature too. Those values hang on the gap, and on giving electrons and holes the same relaxation time.", "A null Seebeck coefficient at one doping is where the Fermi level would lie over 0.5 eV beyond the gap, which wasn't calculated.", "The highest power factor is sought among the dopings of 10¹⁷ to 10²¹ per cm³ that give the coefficient the carriers' own sign, and leave the Fermi level within 0.5 eV of the gap. At 900 K it is still rising at one of those limits. At 600 and 900 K its coefficient is under 100 μV/K in size, so the carriers' own conduction of heat would leave a poor thermoelectric.", "The remaining notes are on the crystal's structure and ground state.", "The ground state's bands, in r²SCAN, touch or overlap only slightly, and that functional can close a real gap."]}, "run_times": {"this_property": ["r²SCAN+SOC single point with band energies, 7 runs (12 atoms, 288 k-points): from 15 s (bands at 4 k-points) to 45 s (bands at 70 k-points) on 16 vCPUs (AMD EPYC), summing to 3.7 min.", "Gaussian-process model of a hybrid's correction to the bands, 5 runs: 2 to 3 s each on 4 vCPUs (AMD EPYC), summing to 12 s.", "HSE06+SOC single point with band energies, 4 runs (12 atoms, 3×3×3 k-mesh, light settings): from 99 s (bands at 12 k-points) to 3.1 min (bands at 18 k-points) on 16 vCPUs (AMD EPYC), summing to 9.0 min.", "BoltzTraP2, band interpolation and Boltzmann transport (12 atoms, 14 bands, 205 irreducible k-points): 16 s on 4 vCPUs (AMD EPYC).", "BoltzTraP2, band interpolation and search for valleys (12 atoms, 14 bands, 205 irreducible k-points): 10 s on 4 vCPUs (AMD EPYC).", "Together these used 3.4 vCPU-hours."]}}